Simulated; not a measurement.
{"formula": "Al2AsP", "space_group": "I-42d", "property": "Pockels effect", "method": {"name": "r²SCAN perturbation theory for χ⁽²⁾, the Raman tensors, the Born charges and the vibrations at Γ, in a clamped cell at 0 K and at low optical frequency", "program": "The DFT code for χ⁽²⁾, the Raman tensors and the refractive indices for the vibrations, the Born charges and the clamped permittivity for the crystal's structure, with our own scripts for combining those by Veithen, Gonze and Ghosez's formula", "known_error": "In our tests on ten bulk crystals with gaps over 1.5 eV in r²SCAN, a main entry was typically 16% from the measured one and 0.6 to 1.3 times it, but three or four times off against films of AlN and GaN, and other entries were rougher."}, "notes": ["r is in Voigt's notation, with x, y and z along a, b and c. Symmetry gives the entries that aren't listed, and all change sign in the inverted crystal.", "Each largest value is over all polarisations of the light and directions of the field. The field's sense, which isn't given, is the one that makes r positive, and its parts' signs follow that.", "A field E changes the refractive index n by −n³rE/2.", "The remaining notes are on the crystal's structure and ground state.", "The gap in r²SCAN is typically 20 to 30% too narrow, by our tests."], "values": {"largest_r_pm_per_V": 1.03, "largest_n3r_pm_per_V": 22.5, "largest_n3r_over_the_permittivity_along_the_field_pm_per_V": 2.28, "of_the_largest_r": {"light_polarised": "at θ = 55° from z and φ = 45° from x", "field": "at θ = 55° from z and φ = 45° from x", "electrons_part_pm_per_V": 1.62, "ions_part_pm_per_V": -0.59, "clamped_permittivity_along_the_field": 9.87, "vibrations_that_give_most": [{"frequency_cm-1": 425, "part_pm_per_V": -0.16, "kinetic_energy": "52% on P and 48% on Al"}, {"frequency_cm-1": 393, "part_pm_per_V": -0.14, "kinetic_energy": "48% on Al and 47% on P"}, {"frequency_cm-1": 426, "part_pm_per_V": -0.1, "kinetic_energy": "52% on Al and 48% on P"}]}, "r_pm_per_V": {"r41": 0.89, "r63": 0.89}, "electrons_parts_pm_per_V": {"r41": 1.4, "r63": 1.4}, "ions_parts_pm_per_V": {"r41": -0.51, "r63": -0.52}, "refractive_indices_for_light_polarised": {"across c": 2.796, "along c": 2.795}}, "structure": {"cell": {"a": 5.578, "c": 11.148}, "sites": [["Al", "8d", 0.2611, 0.25, 0.125], ["As", "4a", 0, 0, 0], ["P", "4b", 0, 0, 0.5]], "relaxed_in": "r²SCAN", "starting_structure": "a calculated one from the Alexandria database"}, "ground_state": {"method": "r²SCAN", "program": "dft", "energy_above_hull_meV_per_atom": 3, "magnetic_order": "none"}, "notes_on_the_results": {"notes": ["The electrons' response keeps r²SCAN's own gap, which is about 1.8 eV on its k-mesh, though a mesh can miss the band edges. The cell is clamped, as above its acoustic resonances, so the part that a piezoelectric strain adds is left out.", "The product n³r is largest for about the same light and field as r.", "The ratio of n³r to the clamped permittivity along the field is largest for about the same light and field as r.", "The structure was relaxed with older ones. The vibrations and the Born charges have the older ones too."]}, "run_times": {"this_property": ["r²SCAN DFPT Γ-point phonons, permittivity and Born charges with their ground state (8 atoms, 5×5×5 k-mesh, 7×7×7 k-mesh for the density and further k-points of its own for the field's response): 31 s on 16 vCPUs (AMD EPYC).", "r²SCAN DFPT Raman tensors and χ⁽²⁾ with their ground state (8 atoms, 4×4×4 k-mesh, further k-points of its own for the field's response): 1.7 min on 16 vCPUs (Intel Xeon).", "Together these used 36 vCPU-minutes."]}}